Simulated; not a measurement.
{"material": "amorphous SiO₂/largely crystalline HfO₂ with an oxide layer of 75% Ca and 25% V", "family": "dipole layers between amorphous silica and largely crystalline hafnia", "design": {"dopant": "Ca", "codopant": "V", "share": 25}, "added_cations_1e14_per_cm2": {"Ca": 5.44, "V": 1.81}, "method": "Learned potentials made this structure. NEP89 quenched the two films, and PET-MAD relaxed them, and then, with every mass set to 25 u, melted the middle of the stack at 5000 K, held it at 3200 K for 4.5 ps, cooled it to 1400 K in 9 ps and then to 100 K, and relaxed it. r²SCAN at 500 eV (PAW, Γ point, dipole correction) then relaxed it for up to 12 steps, towards 0.12 eV/Å. Atoms tagged 0 stayed where the potentials put them, and those tagged 2 moved as one body. The undoped stacks' and crystalline oxides' values were calculated beforehand in the DFT code, with the same PAW files. A threshold shift is the vacuum step of a blank, which is the same stack with a layer of HfO₂, less this stack's.", "check_against_measurements": "This method missed its check: for six elements, differences between mean shifts were 0.32 V off, where 0.25 was allowed and predicting no change gives 0.44. That supports a large change's direction, and not its size. The other quantities are unchecked. No measured shift was compared for Ca. No measured shift was compared for V.", "limits": "There is no silicon channel, gate metal or fixed charge, and the layer was put at the interface by hand. The potentials have no explicit long-range electrostatics. PET-MAD's energies favour large dipoles more than r²SCAN's do, so it probably exaggerates differences between layers. The slab's free faces can set its gap. The melt's height is fixed by an assumed volume for each oxide, which the added thickness mostly repeats.", "note": "This is one small glass. Its step scatters from glass to glass by 0.6 to 1.2 V, depending on the layer, so only the mean of many is a prediction. A state's shares are as the DFT code divides it among the atoms, and another division would give other shares.", "zero_of_the_shifts": "The blank only adds HfO₂ to HfO₂, which should shift nothing, yet its vacuum step lies 0.26 ± 0.05 V from that of the stack with no layer, for an unknown cause. So the zero of these shifts is unsure by about that much, and those from the blank were mostly more negative than the measured ones.", "threshold_shift_of_all_cells_V": {"mean": -0.585, "standard_error": 0.078, "cells": 127, "mean_from_the_stack_with_no_layer": -0.326}, "r2SCAN": {"vacuum_step_hafnia_less_silica_eV": 1.134, "slab_gap_eV": 3.086, "highest_filled_state_shares": {"O": 0.96, "Si": 0.0, "Hf": 0.04, "Ca": 0.0, "V": 0.0}, "lowest_empty_state_shares": {"O": 0.28, "Si": 0.01, "Hf": 0.03, "Ca": 0.01, "V": 0.68}, "threshold_shift_V": -1.588, "largest_force_left_eV_per_angstrom": 0.119, "dopants": {"Ca": {"effective_coordination_number": 4.68, "oxygen_bond_angstrom": 2.291, "share_of_its_oxygens_on_Si": 0.52, "share_of_its_oxygens_on_Hf": 0.48}, "V": {"effective_coordination_number": 3.87, "oxygen_bond_angstrom": 1.72, "share_of_its_oxygens_on_Si": 0.25, "share_of_its_oxygens_on_Hf": 0.62}}, "Si_O_Si_bridges": 38, "oxygens_on_one_Si": 19, "O_O_bonds": 0}, "structure_from_the_learned_potentials": {"cell_angstrom": [10.5, 10.5, 29.0], "elements": "O O Si Si Si O O O Si O O Si O O Si O Si O Si Si O O O O O Si O Si O O O O Si O Si Si O O Si O O O O Si O O O O O O Si O O Si O O O O O O Si O Si O Si Si O O O Si Si O O O O O O O Hf O O Hf O Hf O Hf Hf O Hf O Hf Hf O O Hf O O O Hf O O O O O O Hf O O Hf O O Hf O O Hf O Hf O Hf O Hf Hf Hf O Hf O Hf O O O Hf O O O O O O O O O Hf O O Hf Ca O O O Ca O Ca O O Ca V O Ca O Ca O O V O", "tags": "1110001110011001101110100001111000000010001001111010111100111110101110002211112111212211122112112221222112211121111121111221221112121211221111121111111111111111111", "positions_angstrom": [[6.58, 8.426, 8.932], [9.271, 0.068, 11.062], [1.144, 6.424, 10.907], [5.177, 0.056, 6.774], [10.236, 8.836, 7.16], [8.065, 0.122, 8.473], [2.674, 2.948, 12.694], [0.11, 1.212, 9.255], [7.847, 7.333, 15.814], [1.141, 4.42, 7.554], [4.697, 5.555, 5.594], [1.545, 3.227, 11.593], [6.449, 9.761, 13.295], [2.021, 5.082, 5.189], [1.091, 3.98, 5.987], [2.422, 7.492, 11.094], [0.685, 6.756, 16.962], [6.965, 6.523, 6.737], [9.63, 10.493, 9.527], [4.875, 4.729, 9.436], [1.054, 6.324, 9.272], [5.476, 10.496, 8.337], [8.061, 6.537, 9.236], [4.266, 1.364, 6.375], [8.49, 2.088, 6.744], [3.159, 6.142, 5.719], [2.283, 10.496, 5.404], [6.627, 9.974, 9.235], [4.496, 9.092, 11.366], [2.198, 2.349, 10.29], [5.438, 6.189, 10.0], [9.384, 10.019, 6.364], [2.674, 8.983, 5.917], [4.204, 9.258, 6.495], [2.622, 1.268, 6.387], [8.585, 3.684, 6.401], [8.774, 4.814, 7.581], [2.877, 6.382, 7.307], [1.734, 1.029, 9.475], [6.706, 0.15, 6.168], [2.934, 7.616, 5.036], [1.292, 8.655, 6.749], [0.156, 2.364, 11.919], [8.154, 0.487, 6.895], [1.854, 2.555, 5.809], [10.406, 7.001, 11.659], [3.246, 4.807, 9.264], [0.571, 8.02, 16.025], [5.292, 3.529, 10.351], [9.471, 7.399, 6.967], [4.965, 1.259, 18.358], [7.084, 4.106, 5.81], [6.864, 7.844, 11.407], [9.552, 1.18, 12.365], [6.546, 10.412, 10.753], [3.92, 6.562, 14.174], [10.009, 3.853, 5.554], [5.543, 4.683, 7.957], [2.355, 9.608, 12.752], [1.338, 4.808, 11.344], [6.707, 7.136, 9.907], [8.619, 7.856, 14.527], [2.835, 9.044, 11.361], [2.164, 1.002, 7.947], [6.036, 9.243, 11.873], [2.068, 5.464, 8.37], [10.192, 0.371, 13.567], [2.301, 10.178, 10.207], [4.628, 1.149, 19.991], [8.352, 6.4, 7.6], [6.032, 5.204, 6.484], [10.206, 9.215, 8.741], [9.326, 3.28, 22.32], [1.82, 10.141, 21.701], [9.874, 3.449, 18.236], [1.937, 1.638, 20.162], [6.23, 7.15, 15.564], [6.559, 3.1, 15.0], [3.263, 8.541, 22.15], [7.686, 4.406, 20.308], [9.265, 10.445, 18.562], [8.487, 4.99, 18.52], [9.904, 8.624, 23.965], [5.912, 3.684, 21.094], [1.851, 1.546, 23.626], [3.032, 1.504, 21.963], [5.874, 7.203, 19.934], [7.954, 0.828, 15.819], [6.829, 1.181, 14.124], [4.08, 3.323, 22.116], [8.637, 1.361, 22.115], [3.473, 8.618, 18.34], [2.82, 8.099, 20.228], [6.761, 4.697, 22.86], [5.906, 10.308, 20.979], [1.889, 3.542, 18.098], [9.717, 6.974, 22.079], [7.163, 7.687, 23.891], [5.888, 6.561, 22.939], [7.484, 6.773, 18.835], [9.831, 10.116, 21.825], [1.455, 3.496, 21.826], [1.932, 8.592, 23.78], [7.545, 9.026, 20.325], [6.592, 1.162, 18.309], [0.577, 6.867, 23.54], [1.674, 6.756, 21.841], [2.201, 10.308, 15.53], [8.423, 1.641, 17.559], [2.431, 5.03, 20.045], [1.843, 4.971, 23.849], [2.347, 0.965, 17.023], [9.884, 1.75, 20.389], [0.857, 5.386, 16.15], [8.734, 8.486, 18.803], [1.82, 9.992, 18.438], [8.67, 5.184, 22.081], [8.161, 8.507, 16.89], [0.776, 3.342, 19.838], [10.0, 6.612, 18.144], [1.024, 6.746, 19.891], [2.974, 5.117, 22.141], [0.463, 3.329, 23.52], [7.596, 3.589, 17.366], [8.333, 8.484, 22.486], [9.846, 1.364, 23.808], [0.506, 0.043, 19.96], [10.183, 5.135, 20.275], [1.938, 6.924, 18.048], [7.33, 10.277, 22.484], [3.718, 4.618, 18.345], [9.867, 5.155, 23.861], [4.243, 5.064, 16.365], [5.347, 8.332, 21.703], [7.371, 6.797, 21.514], [4.973, 5.686, 21.169], [3.892, 6.707, 23.201], [4.258, 10.465, 22.388], [4.512, 6.588, 18.569], [10.495, 8.486, 19.857], [0.604, 3.409, 16.447], [6.796, 1.869, 21.347], [5.18, 3.837, 19.293], [0.638, 10.214, 23.414], [4.173, 3.332, 14.805], [2.149, 2.557, 15.531], [7.841, 5.064, 13.953], [8.202, 5.8, 16.394], [2.258, 8.291, 14.56], [4.182, 10.491, 17.589], [4.446, 1.963, 11.482], [3.687, 7.955, 16.345], [9.369, 3.34, 15.311], [8.587, 6.77, 12.706], [4.571, 6.653, 15.675], [5.202, 9.03, 19.335], [9.77, 9.808, 15.565], [4.982, 1.584, 13.6], [1.856, 1.052, 13.768], [8.079, 1.746, 12.689], [4.109, 2.379, 17.488], [7.886, 4.191, 15.352], [0.214, 1.395, 16.931]]}, "structure_after_r2SCAN": {"cell_angstrom": [10.5, 10.5, 29.0], "elements": "O O Si Si Si O O O Si O O Si O O Si O Si O Si Si O O O O O Si O Si O O O O Si O Si Si O O Si O O O O Si O O O O O O Si O O Si O O O O O O Si O Si O Si Si O O O Si Si O O O O O O O Hf O O Hf O Hf O Hf Hf O Hf O Hf Hf O O Hf O O O Hf O O O O O O Hf O O Hf O O Hf O O Hf O Hf O Hf O Hf Hf Hf O Hf O Hf O O O Hf O O O O O O O O O Hf O O Hf Ca O O O Ca O Ca O O Ca V O Ca O Ca O O V O", "tags": "1110001110011001101110100001111000000010001001111010111100111110101110002211112111212211122112112221222112211121111121111221221112121211221111121111111111111111111", "positions_angstrom": [[6.573, 8.414, 8.913], [9.226, 0.025, 11.059], [1.116, 6.358, 10.939], [5.177, 0.056, 6.774], [10.236, 8.836, 7.16], [8.065, 0.122, 8.473], [2.535, 2.858, 12.772], [0.108, 1.187, 9.249], [7.598, 7.197, 15.87], [1.141, 4.42, 7.554], [4.697, 5.555, 5.594], [1.451, 3.149, 11.64], [6.417, 9.694, 13.297], [2.021, 5.082, 5.189], [1.091, 3.98, 5.987], [2.398, 7.425, 11.106], [0.419, 6.578, 17.045], [6.965, 6.523, 6.737], [9.628, 10.48, 9.543], [4.874, 4.716, 9.44], [1.041, 6.289, 9.29], [5.476, 10.496, 8.337], [8.068, 6.541, 9.224], [4.266, 1.364, 6.375], [8.49, 2.088, 6.744], [3.159, 6.142, 5.719], [2.283, 10.496, 5.404], [6.618, 9.958, 9.24], [4.465, 9.026, 11.368], [2.161, 2.293, 10.339], [5.447, 6.176, 9.984], [9.384, 10.019, 6.364], [2.674, 8.983, 5.917], [4.204, 9.258, 6.495], [2.622, 1.268, 6.387], [8.585, 3.684, 6.401], [8.774, 4.814, 7.581], [2.877, 6.382, 7.307], [1.737, 0.985, 9.492], [6.706, 0.15, 6.168], [2.934, 7.616, 5.036], [1.292, 8.655, 6.749], [0.05, 2.291, 11.932], [8.154, 0.487, 6.895], [1.854, 2.555, 5.809], [10.388, 6.921, 11.726], [3.25, 4.798, 9.246], [0.335, 7.82, 16.071], [5.283, 3.519, 10.356], [9.471, 7.399, 6.967], [4.709, 1.037, 18.419], [7.084, 4.106, 5.81], [6.866, 7.816, 11.398], [9.443, 1.113, 12.402], [6.519, 10.363, 10.758], [3.677, 6.465, 14.234], [10.009, 3.853, 5.554], [5.543, 4.683, 7.957], [2.298, 9.518, 12.778], [1.298, 4.731, 11.334], [6.711, 7.128, 9.901], [8.367, 7.731, 14.581], [2.803, 8.981, 11.39], [2.164, 1.002, 7.947], [6.003, 9.195, 11.875], [2.068, 5.464, 8.37], [10.059, 0.274, 13.595], [2.271, 10.113, 10.206], [4.36, 0.949, 20.042], [8.352, 6.4, 7.6], [6.032, 5.204, 6.484], [10.206, 9.215, 8.741], [9.015, 3.076, 22.419], [1.509, 9.937, 21.801], [9.604, 3.252, 18.317], [1.643, 1.435, 20.254], [5.98, 6.993, 15.636], [6.417, 2.993, 15.013], [2.952, 8.337, 22.249], [7.37, 4.21, 20.378], [8.979, 10.253, 18.659], [8.203, 4.812, 18.612], [9.594, 8.42, 24.064], [5.603, 3.484, 21.186], [1.54, 1.342, 23.726], [2.721, 1.3, 22.063], [5.595, 7.015, 20.047], [7.769, 0.68, 15.888], [6.739, 1.085, 14.186], [3.769, 3.119, 22.215], [8.326, 1.157, 22.215], [3.188, 8.42, 18.453], [2.517, 7.901, 20.327], [6.45, 4.493, 22.96], [5.596, 10.107, 21.095], [1.643, 3.319, 18.203], [9.406, 6.77, 22.178], [6.852, 7.483, 23.99], [5.577, 6.357, 23.039], [7.195, 6.586, 18.913], [9.52, 9.912, 21.924], [1.145, 3.292, 21.926], [1.621, 8.388, 23.879], [7.238, 8.827, 20.417], [6.332, 0.986, 18.339], [0.266, 6.663, 23.639], [1.363, 6.552, 21.94], [1.893, 10.142, 15.594], [8.201, 1.472, 17.664], [2.12, 4.851, 20.139], [1.532, 4.767, 23.948], [2.06, 0.759, 17.123], [9.583, 1.557, 20.47], [0.594, 5.197, 16.252], [8.438, 8.304, 18.898], [1.52, 9.79, 18.532], [8.36, 4.98, 22.18], [7.918, 8.345, 16.966], [0.486, 3.135, 19.936], [9.727, 6.438, 18.219], [0.721, 6.554, 19.991], [2.663, 4.913, 22.24], [0.152, 3.125, 23.62], [7.363, 3.436, 17.394], [8.022, 8.28, 22.586], [9.536, 1.16, 23.907], [0.203, -0.162, 20.065], [9.874, 4.938, 20.348], [1.662, 6.734, 18.14], [7.019, 10.073, 22.583], [3.415, 4.511, 18.47], [9.556, 4.951, 23.96], [3.942, 4.929, 16.456], [5.036, 8.128, 21.802], [7.062, 6.599, 21.61], [4.67, 5.488, 21.262], [3.582, 6.503, 23.301], [3.948, 10.261, 22.487], [4.22, 6.42, 18.673], [10.187, 8.288, 19.966], [0.376, 3.23, 16.557], [6.486, 1.67, 21.446], [4.832, 3.642, 19.385], [0.328, 10.01, 23.513], [4.076, 2.992, 15.241], [1.902, 2.365, 15.632], [7.753, 4.941, 13.972], [7.985, 5.666, 16.435], [2.037, 8.161, 14.604], [3.891, 10.269, 17.678], [4.387, 2.098, 11.682], [3.422, 7.79, 16.428], [9.19, 3.185, 15.353], [8.529, 6.654, 12.772], [4.308, 6.504, 15.743], [4.91, 8.836, 19.441], [9.584, 9.666, 15.653], [4.853, 1.42, 13.729], [1.728, 0.939, 13.832], [7.967, 1.674, 12.706], [3.885, 2.145, 17.497], [7.741, 4.084, 15.392], [-0.057, 1.204, 17.036]]}, "run_times": ["melt and quench of 2 cells with the learned potential PET-MAD, 64 runs (163 atoms): 2,409 to 5,309 s each on 4 vCPUs (AMD EPYC, Intel Xeon).", "r²SCAN relaxation, 127 runs (163 atoms): 123 to 1,104 s each on 16 vCPUs (AMD EPYC, Intel Xeon).", "HSE06 single point, 4 runs (163 atoms): 705 to 958 s each on 16 vCPUs (AMD EPYC, Intel Xeon)."]}